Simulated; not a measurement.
{"formula": "CaAsO3", "space_group": "Cmcm", "property": "orbital make-up of the electronic states", "method": {"name": "r²SCAN, with Löwdin's projections of the states", "program": "our DFT code", "known_error": "In our tests on 61 crystals, our DFT code and VASP agreed within 0.05 eV on a centre and 1 point on a share nine times in ten, but another choice of orbitals often changes a share by 10 to 60% of itself, and typically moves a centre by 0.1 eV, or by 0.3 for an early metal's d and 0.7 for a metal's p."}, "notes": ["Our DFT code projects the states on free atoms' orbitals, made orthogonal by Löwdin's method, and our own script averages over energy, so counts and shares are approximate.", "A shell's centre is the mean energy of the middle 80% of its filled states, over all its element's atoms, and its marks are the means around their 10% and 90% points. Its count includes its share of the bonds, so a formally empty shell has one too.", "What a shell has below the lowest energy that is counted, as in the 2s bands of N, O and F, is left out, so its count can be short.", "Energies are from the Fermi level, and states are counted down to −12 eV, or −17 for As 4s. A shell may have gaps between its marks, so its centre is a mean and needn't be a level. Weight in a distant band can pull a mark far out, and the centre too.", "Densities of states are of both spins, and are converged to about 5%, except beside narrow peaks and in dips. Those at the Fermi level are averaged over about 0.1 eV, so beside a steep edge they take in its tail.", "The rest of the states lies in shells that aren't named, such as most elements' outer s, or in no orbital, as between the atoms. Most metals' empty p shells aren't projected on, so their neighbours' counts and shares take in part of that weight.", "The empty d shell of Ca is projected on for the shares, and not for the counts.", "The d shell of Ca is wide enough to take in part of the neighbours' states, so its weight at the Fermi level can be too high."], "caution": "The crystal's structure or ground state is in some doubt; see the notes after the results.", "values": {"filled_shells": {"As 4s": {"electrons_per_atom": 1.0, "centre_eV": -8.83, "lower_mark_eV": -11.8, "upper_mark_eV": -1.1}, "As 4p": {"electrons_per_atom": 1.5, "centre_eV": -6.0, "lower_mark_eV": -8.4, "upper_mark_eV": -1.7}, "O 2p": {"electrons_per_atom": 5.1, "centre_eV": -4.36, "lower_mark_eV": -7.6, "upper_mark_eV": -2.8}}, "states_at_the_fermi_level_per_eV_per_atom": 0.061, "mean_states_per_eV_per_atom_in_ranges_from_the_fermi_level": {"−1.5 to 0 eV": 0.088, "−0.3 to 0 eV": 0.063, "0 to 0.3 eV": 0.061, "0 to 1.5 eV": 0.061}, "shares_at_the_fermi_level_percent": {"O 2p": 40, "As 4p": 24, "As 4s": 23, "Ca 3d": 2, "the rest": 10}, "states_at_the_fermi_level_per_eV_per_atom_of_its_element": {"Ca 3d": 0.007, "As 4s": 0.071, "As 4p": 0.075, "O 2p": 0.041}}, "structure": {"cell": {"a": 3.57, "b": 12.824, "c": 5.79}, "sites": [["Ca", "4c", 0, 0.1725, 0.25], ["As", "4c", 0, 0.4265, 0.25], ["O", "4c", 0, 0.9795, 0.25], ["O", "8f", 0, 0.3401, 0.0212]], "relaxed_in": "r²SCAN", "starting_structure": "a calculated one from the Alexandria database"}, "ground_state": {"method": "r²SCAN", "program": "our DFT code", "energy_above_hull_meV_per_atom": 120, "magnetic_order": "none"}, "notes_on_the_results": {"notes": ["Within 1.5 eV of the Fermi level the density of states, per eV and atom and averaged over about 0.1 eV, is highest (0.19) at the lower end of that range. Within 1.5 eV of the Fermi level it is lowest (0.059) at +0.60 eV.", "The remaining notes are on the crystal's structure and ground state.", "The crystal lies 120 meV per atom above another structure of this formula, one built by analogy with a form of MgGeO₃, in space group P-1."]}, "run_times": {"this_property": ["Our DFT code, r²SCAN single point with density of states, 2 runs (10 atoms, 600 k-points, 4,332-point k-mesh for the density of states): 33 s each on 16 vCPUs (AMD EPYC).", "Of these, the runs added for the analysis of the shells (methods run: r²SCAN) used 8.8 vCPU-minutes.", "Of these, the runs added for the analysis of the Fermi level (methods run: r²SCAN) used 8.8 vCPU-minutes.", "A calculation may also rest on runs that weren't added for it."]}}